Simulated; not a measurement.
{"material": "amorphous Hf₀.₉Si₀.₁O₂ on Ga₂AsP", "family": "amorphous insulators on silicon, germanium and other cubic channels", "design": {"channel": "Ga2AsP", "host": "Hf", "guest": "Si", "share": 0.1, "nitrogen": 0}, "what": "one cell of amorphous Hf₀.₉Si₀.₁O₂", "formula": "Hf30O66Si3", "method": "Quenched from the melt with the learned potential PET-MAD, which also gave the vibrations, and relaxed with its cell in r²SCAN (our DFT code). The gap with vibrations is from one snapshot, so its difference from the gap at rest is noisy. A gap is at Γ. It passes over one filled level for every 20 anions, and up to as many empty ones that are spread over fewer than ten atoms. The optical permittivity is from r²SCAN in VASP.", "check_against_measurements": {"summary": "This method failed its check, against internal photoemission from one group on 12 channels and photoemission from seven groups on silicon. Between channels, a change in the insulator's conduction edge over the channel's valence edge was 0.68 eV off (root mean square), where 0.5 was allowed and predicting no change gives 0.70. A change of insulator was 0.69 eV off for electrons, against 0.64, and 0.87 for holes, against 0.92. Without silica, both were about twice as far off as predicting no change. Against internal photoemission, the conduction edges of insulators other than silica lay 0.5 eV too low on silicon, on average, and 0.5 eV too high on germanium. Barriers for holes were 0.7 eV too high on average, and Al₂O₃'s and HfO₂'s on silicon 0.9 to 2.3 eV too high. Nine of the alloy channels weren't compared, SiGe among them. The channel's gap, which the barrier for electrons subtracts, is unchecked, as are the density, the permittivity and the bonds.", "properties": {}}, "caveats": ["By our own rule, a cell is partly crystallised if its cations' strongest Bragg peak is over half a perfect crystal's. Glassy ones have 0.15 to 0.4 of it, and some lie between.", "The hybrid's gaps of these glasses can miss those of real films by about 2 eV either way. Silica's is 9.9 eV against a measured 8.9 (Afanas'ev and Stesmans, 2000)."], "quench_ps": 13.8, "partly_crystallised": false, "density_g_cm3": 8.204, "optical_permittivity_zz": 3.857, "gap_ev": {"r2scan": 4.918, "hse06": 6.011, "dielectric_dependent_pbe0": 6.853, "dielectric_dependent_pbe0_with_vibrations": 6.474}, "cations": {"Hf": {"anions_around": 6.233, "median_bond_angstrom": 2.09}, "Si": {"anions_around": 4.0, "median_bond_angstrom": 1.632}}, "largest_force_left_ev_angstrom": 0.034, "structure_from_learned_potential": {"lattice_angstrom": [[10.977, 0.0, 0.0], [0.0, 10.977, 0.0], [0.0, 0.0, 10.977]], "sites_fractional": [["Hf", 0.1891, 0.9568, 0.7292], ["Hf", 0.1772, 0.7934, 0.178], ["Hf", 0.1157, 0.2438, 0.6905], ["Hf", 0.3069, 0.5246, 0.0512], ["Hf", 0.1954, 0.5916, 0.398], ["O", 0.6656, 0.5731, 0.9309], ["O", 0.8857, 0.404, 0.8685], ["Hf", 0.8857, 0.6847, 0.2308], ["O", 0.8606, 0.5589, 0.6307], ["O", 0.7581, 0.3765, 0.4397], ["O", 0.3077, 0.7043, 0.3111], ["O", 0.9651, 0.1969, 0.7806], ["O", 0.92, 0.9544, 0.8604], ["Hf", 0.1094, 0.0821, 0.2697], ["O", 0.4961, 0.8849, 0.3399], ["O", 0.8574, 0.846, 0.3198], ["O", 0.4119, 0.6871, 0.7149], ["O", 0.8376, 0.6045, 0.4036], ["Si", 0.8945, 0.126, 0.496], ["O", 0.6342, 0.8169, 0.6237], ["O", 0.5354, 0.7803, 0.8883], ["O", 0.2737, 0.5424, 0.5602], ["Hf", 0.7883, 0.9925, 0.2288], ["O", 0.9997, 0.0452, 0.4305], ["Hf", 0.0851, 0.4615, 0.8579], ["O", 0.449, 0.0343, 0.6268], ["Hf", 0.2291, 0.6831, 0.6849], ["Hf", 0.7211, 0.6701, 0.5475], ["O", 0.4478, 0.543, 0.1846], ["O", 0.4471, 0.2019, 0.3409], ["O", 0.8785, 0.7057, 0.0508], ["O", 0.0591, 0.2555, 0.2744], ["O", 0.2036, 0.1015, 0.609], ["O", 0.8005, 0.1396, 0.381], ["O", 0.1918, 0.3059, 0.8475], ["Hf", 0.4388, 0.0284, 0.2461], ["Hf", 0.4772, 0.8674, 0.7119], ["O", 0.6001, 0.6237, 0.4083], ["O", 0.2899, 0.3035, 0.5759], ["O", 0.8152, 0.0601, 0.6007], ["Hf", 0.6371, 0.2275, 0.3857], ["O", 0.9491, 0.0469, 0.1677], ["O", 0.1645, 0.1175, 0.093], ["O", 0.3132, 0.9073, 0.1688], ["Hf", 0.0041, 0.8574, 0.4781], ["Hf", 0.3086, 0.1812, 0.9668], ["Hf", 0.571, 0.1605, 0.7311], ["O", 0.2253, 0.5664, 0.8295], ["Hf", 0.0531, 0.4202, 0.2163], ["O", 0.6567, 0.5777, 0.694], ["O", 0.526, 0.7879, 0.1152], ["Hf", 0.4122, 0.3761, 0.2565], ["O", 0.6236, 0.0825, 0.2564], ["O", 0.851, 0.8022, 0.569], ["O", 0.7949, 0.7603, 0.8347], ["O", 0.2972, 0.8491, 0.6259], ["O", 0.054, 0.4687, 0.4029], ["Hf", 0.7893, 0.9162, 0.7107], ["Hf", 0.6821, 0.7454, 0.0162], ["O", 0.1334, 0.7929, 0.8032], ["O", 0.3525, 0.9307, 0.8415], ["O", 0.6969, 0.6548, 0.1936], ["O", 0.5545, 0.2174, 0.5495], ["O", 0.4268, 0.4319, 0.4316], ["O", 0.427, 0.0538, 0.0551], ["Hf", 0.9245, 0.4336, 0.521], ["Si", 0.373, 0.4282, 0.5686], ["Hf", 0.8046, 0.5653, 0.8113], ["O", 0.1039, 0.8879, 0.3128], ["O", 0.2786, 0.0675, 0.358], ["O", 0.9611, 0.2493, 0.5433], ["O", 0.7398, 0.9078, 0.0832], ["O", 0.8761, 0.4828, 0.2096], ["O", 0.6037, 0.3569, 0.2549], ["O", 0.9814, 0.614, 0.8422], ["O", 0.2884, 0.7087, 0.0411], ["O", 0.1126, 0.7082, 0.5182], ["O", 0.6321, 0.9932, 0.775], ["Hf", 0.7108, 0.4988, 0.302], ["Hf", 0.0119, 0.066, 0.9866], ["Hf", 0.3999, 0.8653, 0.0029], ["Si", 0.8539, 0.2571, 0.8591], ["O", 0.0702, 0.6471, 0.2443], ["O", 0.4591, 0.4388, 0.684], ["O", 0.2374, 0.4635, 0.2552], ["O", 0.429, 0.4815, 0.939], ["O", 0.8802, 0.1945, 0.9903], ["O", 0.7202, 0.2441, 0.7992], ["Hf", 0.5109, 0.5673, 0.8078], ["Hf", 0.9776, 0.7853, 0.9103], ["O", 0.0726, 0.8721, 0.044], ["Hf", 0.4934, 0.7142, 0.2809], ["O", 0.4351, 0.1954, 0.8375], ["Hf", 0.3592, 0.1416, 0.5122], ["O", 0.0342, 0.9301, 0.6361], ["O", 0.1208, 0.4625, 0.0432], ["O", 0.3435, 0.3132, 0.0951], ["O", 0.1628, 0.0792, 0.8666], ["O", 0.0577, 0.418, 0.6695]]}, "structure_after_r2scan": {"lattice_angstrom": [[10.834, 0.167, -0.192], [0.167, 11.269, 0.18], [-0.192, 0.18, 10.776]], "sites_fractional": [["Hf", 0.1855, 0.9549, 0.718], ["Hf", 0.1812, 0.7885, 0.1838], ["Hf", 0.1136, 0.2313, 0.6975], ["Hf", 0.3014, 0.5315, 0.0433], ["Hf", 0.2059, 0.5761, 0.4035], ["O", 0.663, 0.5947, 0.9277], ["O", 0.8804, 0.4127, 0.8725], ["Hf", 0.8867, 0.6778, 0.2334], ["O", 0.8669, 0.5632, 0.6351], ["O", 0.7599, 0.3768, 0.4506], ["O", 0.3108, 0.6951, 0.3205], ["O", 0.9547, 0.2033, 0.796], ["O", 0.9178, 0.9583, 0.8556], ["Hf", 0.1142, 0.0731, 0.2569], ["O", 0.5049, 0.868, 0.3392], ["O", 0.8692, 0.8406, 0.3119], ["O", 0.4195, 0.6887, 0.7447], ["O", 0.8404, 0.5954, 0.4059], ["Si", 0.902, 0.1348, 0.4757], ["O", 0.6302, 0.8154, 0.618], ["O", 0.5485, 0.8332, 0.8938], ["O", 0.2639, 0.5352, 0.5887], ["Hf", 0.7959, 0.9941, 0.2306], ["O", 0.9975, 0.0407, 0.4154], ["Hf", 0.0828, 0.4588, 0.8571], ["O", 0.4429, 0.035, 0.6264], ["Hf", 0.2347, 0.6856, 0.6924], ["Hf", 0.7218, 0.6709, 0.5446], ["O", 0.4509, 0.5375, 0.1904], ["O", 0.4454, 0.2024, 0.3415], ["O", 0.8751, 0.7179, 0.0511], ["O", 0.0791, 0.2472, 0.2708], ["O", 0.1934, 0.0981, 0.596], ["O", 0.8184, 0.1698, 0.3495], ["O", 0.1935, 0.3044, 0.8564], ["Hf", 0.4424, 0.0185, 0.2568], ["Hf", 0.4849, 0.8722, 0.7137], ["O", 0.5999, 0.6091, 0.4113], ["O", 0.2823, 0.296, 0.5943], ["O", 0.8044, 0.0719, 0.567], ["Hf", 0.6418, 0.2206, 0.393], ["O", 0.9519, 0.0425, 0.1542], ["O", 0.163, 0.1146, 0.0755], ["O", 0.3135, 0.9044, 0.1749], ["Hf", 0.0075, 0.8533, 0.4698], ["Hf", 0.3082, 0.1872, 0.9695], ["Hf", 0.5727, 0.1639, 0.7331], ["O", 0.2272, 0.5617, 0.8433], ["Hf", 0.0563, 0.411, 0.2176], ["O", 0.6568, 0.5786, 0.6906], ["O", 0.5202, 0.773, 0.1097], ["Hf", 0.4091, 0.3733, 0.2561], ["O", 0.6271, 0.0696, 0.2856], ["O", 0.847, 0.8036, 0.5495], ["O", 0.8044, 0.7681, 0.8167], ["O", 0.2996, 0.8447, 0.6242], ["O", 0.0622, 0.4595, 0.4064], ["Hf", 0.8024, 0.9219, 0.6885], ["Hf", 0.6798, 0.7591, 0.0174], ["O", 0.1317, 0.7928, 0.7964], ["O", 0.3391, 0.9317, 0.839], ["O", 0.698, 0.6543, 0.1975], ["O", 0.5469, 0.221, 0.5525], ["O", 0.38, 0.4369, 0.4337], ["O", 0.4293, 0.0497, 0.0645], ["Hf", 0.9266, 0.4355, 0.525], ["Si", 0.3583, 0.4186, 0.5821], ["Hf", 0.8081, 0.5805, 0.8144], ["O", 0.1138, 0.8883, 0.3148], ["O", 0.2847, 0.061, 0.3575], ["O", 0.9712, 0.2446, 0.5408], ["O", 0.7274, 0.9164, 0.0914], ["O", 0.8776, 0.4798, 0.2102], ["O", 0.6022, 0.353, 0.2658], ["O", 0.9876, 0.6163, 0.8574], ["O", 0.2875, 0.7102, 0.0439], ["O", 0.1192, 0.7053, 0.5179], ["O", 0.649, 0.0028, 0.756], ["Hf", 0.7114, 0.4924, 0.3018], ["Hf", 0.0018, 0.0777, 0.9683], ["Hf", 0.3966, 0.8751, 0.0051], ["Si", 0.8427, 0.2725, 0.867], ["O", 0.073, 0.6492, 0.2518], ["O", 0.4661, 0.4231, 0.6849], ["O", 0.2356, 0.4693, 0.2428], ["O", 0.4389, 0.4808, 0.951], ["O", 0.8664, 0.2033, 0.9997], ["O", 0.7082, 0.2635, 0.8009], ["Hf", 0.515, 0.547, 0.8061], ["Hf", 0.9816, 0.7899, 0.9097], ["O", 0.079, 0.8709, 0.0416], ["Hf", 0.4933, 0.7038, 0.2794], ["O", 0.4346, 0.186, 0.8401], ["Hf", 0.3537, 0.1451, 0.5112], ["O", 0.0134, 0.9316, 0.6331], ["O", 0.1156, 0.4551, 0.0429], ["O", 0.344, 0.3104, 0.0956], ["O", 0.1521, 0.0871, 0.8386], ["O", 0.0515, 0.4066, 0.6761]]}, "run_times": ["r²SCAN and HSE06 on the channel's crystal in our DFT code (8 atoms): 49 s on 16 vCPUs (AMD EPYC).", "melt, quench and vibrations of the glass with PET-MAD, 6 runs (99 atoms): 1,576 to 2,757 s each on 4 vCPUs (AMD EPYC).", "r²SCAN relaxation of the glass in our DFT code, 6 runs (99 atoms): 158 to 299 s each on 16 vCPUs (AMD EPYC, Intel Xeon).", "levels of the glass in our DFT code, once with HSE06 and twice with dielectric-dependent PBE0, 6 runs (99 atoms): 419 to 753 s each on 16 vCPUs (AMD EPYC, Intel Xeon).", "melt and quench of the insulator on the channel with PET-MAD, 10 runs (220 atoms): 624 to 1,496 s each on 16 vCPUs (AMD EPYC, Intel Xeon).", "r²SCAN relaxation of the stack in our DFT code, 10 runs (220 atoms): 265 to 751 s each on 16 vCPUs (AMD EPYC, Intel Xeon)."]}